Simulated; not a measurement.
{"formula": "Ca2MgZn6", "space_group": "P-3m1", "property": "electric field gradients and quadrupole couplings", "method": {"name": "r²SCAN", "program": "dft", "known_error": "In our tests on 74 crystals, 83 quadrupole couplings of various elements lay typically 10% from the measured ones, and within 25% four times in five, though small ones can be far off."}, "notes": ["The gradients are for atoms at rest. Vzz is the tensor's principal value of largest size. A coupling is the size of eQVzz/h, for the isotope's tabulated quadrupole moment Q (Stone, IAEA, INDC(NDS)-0833, 2021)."], "caution": "Some of these results are doubtful; see the notes after them.", "values": {"sites": {"Ca": {"Vzz_1e21_V_per_m2": 0.15, "asymmetry": 0.0, "isotope": "43Ca", "quadrupole_coupling_size_MHz": 0.15, "highest_NQR_line_MHz": 0.032}, "Mg": {"Vzz_1e21_V_per_m2": 0.09, "asymmetry": 0.0, "isotope": "25Mg", "quadrupole_coupling_size_MHz": 0.413, "highest_NQR_line_MHz": 0.124}, "Zn": {"Vzz_1e21_V_per_m2": -1.48, "asymmetry": 0.75, "Vzz_axis": "at 39° to its shortest bond (to Zn)", "isotope": "67Zn", "quadrupole_coupling_size_MHz": 4.38, "highest_NQR_line_MHz": 1.21}}}, "structure": {"cell": {"a": 5.807, "c": 6.028}, "sites": [["Ca", "2d", "1/3", "2/3", 0.145], ["Mg", "1a", 0, 0, 0], ["Zn", "6i", 0.1815, 0.8185, 0.6496]], "relaxed_in": "r²SCAN", "starting_structure": "a calculated one from the Alexandria database"}, "ground_state": {"method": "r²SCAN", "program": "dft", "energy_above_hull_meV_per_atom": 79, "magnetic_order": "none"}, "notes_on_the_results": {"notes": ["At Ca and Mg, a coarser mesh of k-points may change the gradient by up to a quarter, or by 0.04 × 10²¹ V/m² where it is small."]}, "run_times": {"this_property": ["r²SCAN single point with electric field gradients, 2 runs (9 atoms): 9 s (1,152 k-points) and 16 s (2,688 k-points) on 16 vCPUs (AMD EPYC)."]}}